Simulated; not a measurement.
{"formula": "Tl2InVF6", "space_group": "P-1", "property": "band gap", "method": {"name": "HSE06, without phonons or spin–orbit coupling, but for the values that name the coupling", "program": "dft", "known_error": "In our tests on 44 magnetic insulators of 3d metals, HSE06 missed the measured gap, mostly an edge of absorption, by 0.7 eV on average, and was usually too wide."}, "notes": ["The least direct gap is taken within one spin.", "HSE06's band edges were sought on its k-mesh, at points where the ground state's bands lie at or near their edges, and where its own levels pointed to a narrower gap. So a place that symmetry doesn't fix is usually taken from those bands, and is only rough.", "Excitations within a partly filled d shell can absorb light far below this gap.", "That is with the moments along c, and is only an estimate, since a magnet's band edges may be other states in the two methods.", "Coordinates of k are in the reciprocal axes of the conventional cell.", "The remaining notes are on the crystal's structure and ground state.", "r²SCAN+U can choose the wrong magnetic order, or give one to a crystal that really has none."], "caution": "The crystal's structure or ground state is in some doubt; see the notes after the results.", "values": {"band_gap_eV": 3.31, "gap_type": "indirect", "valence_top_at": "Γ", "conduction_bottom_at": "near k = (0.25, −0.25, 0.42)", "least_direct_gap_eV": 3.43, "least_direct_gap_at": "Γ", "band_gap_with_spin_orbit_eV": 3.3, "sizes_of_the_largest_moments_within_atomic_spheres_μB": {"V": 1.53}}, "structure": {"cell": {"a": 6.025, "b": 6.056, "c": 6.508, "alpha": 64.27, "beta": 63.91, "gamma": 60.8}, "sites": [["Tl", "2i", 0.2483, 0.249, 0.269], ["In", "1a", 0, 0, 0], ["V", "1h", 0.5, 0.5, 0.5], ["F", "2i", 0.2284, 0.3325, 0.6502], ["F", "2i", 0.2487, 0.7911, 0.6341], ["F", "2i", 0.3722, 0.6815, 0.2247]], "relaxed_in": "r²SCAN+U (U = 1 eV on V)", "starting_structure": "a calculated one from the Alexandria database"}, "ground_state": {"method": "r²SCAN+U", "program": "dft", "energy_above_hull_meV_per_atom": 46, "band_gap_eV": 1.74, "band_gap_with_spin_orbit_eV": 1.73, "magnetic_order": "ferromagnetic", "kind_of_order_is_decided_in_this_method": false}, "notes_on_the_results": {"notes": ["Both edges belong to the majority spin.", "The gap with spin–orbit coupling is HSE06's, less the 0.01 eV that the coupling takes from the gap in r²SCAN+U on this structure.", "The remaining notes are on the crystal's structure and ground state.", "The magnetic order is undecided, since the lowest states are too close to rank with confidence.", "The gap depends on the order: in r²SCAN+U and on the same k-points, another state, with opposed spins and no net moment, has a gap that is 0.06 eV wider."]}, "run_times": {"this_property": ["HSE06 single point with band energies (10 atoms, 48 k-points, bands at 9 k-points, spin-polarised): 94 s on 16 vCPUs (Intel Xeon)."]}}